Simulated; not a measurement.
{"formula": "Cr2RhPt", "space_group": "I-4m2", "property": "altermagnetism and spin splitting", "method": {"name": "r²SCAN", "program": "dft", "known_error": "Its classing of a given order agreed with a second analysis for all 137 antiferromagnets in our tests, so it is as sure as the calculated order and structure."}, "notes": ["The values leave out spin–orbit coupling.", "The remaining notes are on the crystal's structure and ground state.", "r²SCAN puts the magnetic metals Cr, Fe and Co too low in energy beside many of their compounds, so one that has been made can seem unstable, most of all where that element is among its competing phases.", "A non-collinear magnetic order, of which none was calculated, may be lower.", "r²SCAN can give a metal moments that are too large, or that the real one lacks, and can choose the wrong order.", "r²SCAN's large moments on Cr made several metals' volumes over 5% too large in our tests."], "caution": "The crystal's structure or ground state is in some doubt; see the notes after the results.", "structure": {"cell": {"a": 3.762, "c": 7.939}, "sites": [["Cr", "2a", 0, 0, 0], ["Cr", "2c", 0, 0.5, 0.25], ["Rh", "2b", 0, 0, 0.5], ["Pt", "2d", 0, 0.5, 0.75]], "relaxed_in": "r²SCAN", "starting_structure": "a calculated one from the Alexandria database"}, "values": {"is_altermagnet": false, "largest_spin_moment_within_a_sphere_μB": 2.92}, "ground_state": {"method": "r²SCAN", "program": "dft", "energy_above_hull_meV_per_atom": 112, "magnetic_order": "antiferromagnetic"}, "notes_on_the_results": {"notes": ["In the calculated order, spins are opposed in half of the Cr1–Cr2 pairs at 2.73 Å and in none of the Cr1–Cr1 pairs at 3.76 Å. An element's sites are numbered as they come in the structure. The real crystal's pattern can be another.", "It isn't an altermagnet, since a translation takes one spin's atoms to the other's, which makes the two spins' bands the same at every k-point. None of the orders that were searched is one.", "The remaining notes are on the crystal's structure and ground state.", "In its magnetic order, a distortion strains the crystal by up to 1.0% and shifts atoms by up to 0.05 Å, which is averaged out in the structure that is given."]}}